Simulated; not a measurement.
{"formula": "Ca2Ag3RuO6", "space_group": "C2/m", "property": "band gap and magnetic moments under pressure", "method": {"name": "r²SCAN, from cells of slightly less and more volume with the shape and atoms relaxed, at 0 K", "program": "dft", "known_error": "In our tests of r²SCAN on nine mostly stiff crystals without moments, the gap's dE/d ln V was on average 1.0 eV from the measured one and its dE/dP 7 meV per GPa, though a soft crystal's error per GPa can be many times that, and those tests say nothing of a magnet's slopes."}, "notes": ["The remaining notes are on the crystal's structure and ground state.", "r²SCAN can choose the wrong magnetic order, or give one to a crystal that really has none."], "caution": "Some of these results are doubtful; see the notes after them.", "values": {"gap_slope_with_pressure_meV_per_GPa": -6.5, "gap_slope_with_log_volume_eV": 0.63, "least_direct_gap_slope_with_log_volume_eV": 0.63, "log_moment_slope_with_log_volume": 0.16, "hydrostatic_bulk_modulus_GPa": 95.6}, "structure": {"cell": {"a": 5.742, "b": 9.997, "c": 6.536, "beta": 107.53}, "sites": [["Ag", "2a", 0, 0, 0], ["Ag", "4g", 0, 0.3535, 0], ["Ca", "4h", 0, 0.1668, 0.5], ["Ru", "2d", 0, 0.5, 0.5], ["O", "4i", 0.1537, 0, 0.3288], ["O", "8j", 0.0845, 0.3562, 0.3295]], "relaxed_in": "r²SCAN", "starting_structure": "a calculated one from the Alexandria database"}, "ground_state": {"method": "r²SCAN", "program": "dft", "energy_above_hull_meV_per_atom": 0, "band_gap_eV": 0.86, "magnetic_order": "antiferromagnetic"}, "notes_on_the_results": {"notes": ["With 2% less and more volume (steps of 0.02 in ln V), and the shape and atoms relaxed, in the same magnetic order, the pressure changes by +1.99 and −1.83 GPa, which is a bulk modulus of 95.6 GPa. Each 1% of volume changes a by 0.40%, b by 0.49% and c by 0.12%, and the angles too.", "The r²SCAN gap changes by −12 meV when squeezed and by +13 meV when stretched, so dE/d ln V is 0.63 eV and dE/dP is −6.5 meV per GPa.", "The gap stays direct, so the least direct gap has nearly the same slope.", "The integral of the spin density's size, which is 0.25 μB per atom, changes by −0.34% when squeezed and by +0.32% when stretched, so d ln m/d ln V is 0.16.", "A slope of under 1 eV in the volume is within the method's error, so even its sign is unsure.", "The remaining notes are on the crystal's structure and ground state.", "Without a U, the gap in r²SCAN of a compound with moments on an open d shell can be several times too narrow.", "The ground state leaves out spin–orbit coupling, which is strong on Ru, and can change or remove the moments, and with them the order and any gap."]}, "run_times": {"this_property": ["r²SCAN relaxation in a fixed cell, 7 runs (24 atoms, 147 k-points, spin-polarised): from 53 s (2 steps) to 1.8 min (5 steps) on 16 vCPUs (AMD EPYC), summing to 8.6 min.", "r²SCAN single point with band energies, 3 runs (24 atoms, 147 k-points, bands at 32 k-points, spin-polarised): 42 to 47 s each on 16 vCPUs (AMD EPYC), summing to 2.2 min.", "Together these used 2.9 vCPU-hours."]}}